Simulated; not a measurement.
{"material": "amorphous SiO₂/largely crystalline HfO₂ with an oxide layer of 75% Ca and 25% Na", "family": "dipole layers between amorphous silica and largely crystalline hafnia", "design": {"dopant": "Ca", "codopant": "Na", "share": 25}, "added_cations_1e14_per_cm2": {"Ca": 5.44, "Na": 1.81}, "method": "Learned potentials made this structure. NEP89 quenched the two films, and PET-MAD relaxed them, and then, with every mass set to 25 u, melted the middle of the stack at 5000 K, held it at 3200 K for 4.5 ps, cooled it to 1400 K in 9 ps and then to 100 K, and relaxed it. r²SCAN at 500 eV (PAW, Γ point, dipole correction) then relaxed it for up to 12 steps, towards 0.12 eV/Å. Atoms tagged 0 stayed where the potentials put them, and those tagged 2 moved as one body. The undoped stacks' and crystalline oxides' values were calculated beforehand in the DFT code, with the same PAW files. A threshold shift is the vacuum step of a blank, which is the same stack with a layer of HfO₂, less this stack's.", "check_against_measurements": "This method missed its check: for six elements, differences between mean shifts were 0.32 V off, where 0.25 was allowed and predicting no change gives 0.44. That supports a large change's direction, and not its size. The other quantities are unchecked. No measured shift was compared for Ca. No measured shift was compared for Na.", "limits": "There is no silicon channel, gate metal or fixed charge, and the layer was put at the interface by hand. The potentials have no explicit long-range electrostatics. PET-MAD's energies favour large dipoles more than r²SCAN's do, so it probably exaggerates differences between layers. The slab's free faces can set its gap. The melt's height is fixed by an assumed volume for each oxide, which the added thickness mostly repeats.", "note": "This is one small glass. Its step scatters from glass to glass by 0.6 to 1.2 V, depending on the layer, so only the mean of many is a prediction. A state's shares are as the DFT code divides it among the atoms, and another division would give other shares.", "zero_of_the_shifts": "The blank only adds HfO₂ to HfO₂, which should shift nothing, yet its vacuum step lies 0.26 ± 0.05 V from that of the stack with no layer, for an unknown cause. So the zero of these shifts is unsure by about that much, and those from the blank were mostly more negative than the measured ones.", "threshold_shift_of_all_cells_V": {"mean": -1.138, "standard_error": 0.086, "cells": 128, "mean_from_the_stack_with_no_layer": -0.874}, "r2SCAN": {"vacuum_step_hafnia_less_silica_eV": -0.721, "slab_gap_eV": 4.163, "highest_filled_state_shares": {"O": 0.95, "Si": 0.01, "Hf": 0.03, "Na": 0.0, "Ca": 0.01}, "lowest_empty_state_shares": {"O": 0.45, "Si": 0.0, "Hf": 0.55, "Na": 0.0, "Ca": 0.0}, "threshold_shift_V": 0.267, "largest_force_left_eV_per_angstrom": 0.05, "dopants": {"Ca": {"effective_coordination_number": 5.03, "oxygen_bond_angstrom": 2.323, "share_of_its_oxygens_on_Si": 0.58, "share_of_its_oxygens_on_Hf": 0.5}, "Na": {"effective_coordination_number": 3.95, "oxygen_bond_angstrom": 2.39, "share_of_its_oxygens_on_Si": 0.78, "share_of_its_oxygens_on_Hf": 0.33}}, "Si_O_Si_bridges": 41, "oxygens_on_one_Si": 14, "O_O_bonds": 0}, "structure_from_the_learned_potentials": {"cell_angstrom": [10.5, 10.5, 29.0], "elements": "O O Si Si Si O O O Si O O Si O O Si O Si O Si Si O O O O O Si O Si O O O O Si O Si Si O O Si O O O O Si O O O O O O Si O O Si O O O O O O Si O Si O Si Si O O O Si Si O O O O O O O Hf O O Hf O Hf O Hf Hf O Hf O Hf Hf O O Hf O O O Hf O O O O O O Hf O O Hf O O Hf O O Hf O Hf O Hf O Hf Hf Hf O Hf O Hf O O O Hf O O O O O O O O O Hf O O Hf O O Na Na Ca Ca Ca Ca O O Ca Ca O O O", "tags": "111000111001100110111010000111100000001000100111101011110011111010111000221111211121221112211211222122211221112111112111122122111212121122111112111111111111111", "positions_angstrom": [[5.543, 4.448, 11.042], [10.335, 1.187, 9.641], [1.338, 6.416, 11.242], [5.177, 0.056, 7.07], [10.236, 8.836, 7.456], [8.065, 0.122, 8.769], [2.158, 1.437, 15.153], [1.821, 10.353, 10.642], [6.064, 4.258, 12.615], [1.141, 4.42, 7.85], [4.697, 5.555, 5.89], [1.12, 3.502, 11.536], [5.778, 2.706, 13.028], [2.021, 5.082, 5.485], [1.091, 3.98, 6.283], [2.38, 7.655, 11.169], [5.224, 1.253, 12.628], [6.965, 6.523, 7.033], [9.343, 10.374, 9.792], [4.937, 5.176, 9.703], [0.999, 6.156, 9.65], [5.476, 10.496, 8.633], [7.987, 6.812, 9.451], [4.266, 1.364, 6.671], [8.49, 2.088, 7.04], [3.159, 6.142, 6.015], [2.283, 10.496, 5.7], [5.469, 10.147, 10.182], [3.338, 4.932, 9.565], [1.89, 2.57, 10.402], [5.383, 6.739, 9.894], [9.384, 10.019, 6.66], [2.674, 8.983, 6.213], [4.204, 9.258, 6.791], [2.622, 1.268, 6.683], [8.585, 3.684, 6.697], [8.774, 4.814, 7.877], [2.877, 6.382, 7.603], [1.46, 1.152, 9.715], [6.706, 0.15, 6.464], [2.934, 7.616, 5.332], [1.292, 8.655, 7.045], [2.45, 9.388, 13.019], [8.154, 0.487, 7.191], [1.854, 2.555, 6.105], [6.636, 9.041, 10.384], [1.236, 2.555, 12.902], [5.65, 10.467, 13.478], [7.602, 4.482, 12.873], [9.471, 7.399, 7.263], [2.537, 2.231, 13.795], [7.084, 4.106, 6.106], [7.241, 7.146, 11.924], [8.996, 0.371, 15.459], [5.679, 0.993, 11.069], [2.787, 6.198, 14.645], [10.009, 3.853, 5.85], [5.543, 4.683, 8.253], [4.184, 9.423, 10.814], [9.036, 10.1, 11.33], [6.759, 7.424, 10.437], [1.876, 4.946, 11.788], [2.719, 9.233, 11.442], [2.164, 1.002, 8.243], [3.853, 4.987, 14.62], [2.068, 5.464, 8.666], [10.069, 3.669, 11.326], [3.601, 1.362, 12.92], [3.253, 3.596, 14.184], [8.352, 6.4, 7.896], [6.032, 5.204, 6.78], [10.206, 9.215, 9.037], [9.427, 3.324, 22.024], [1.921, 10.185, 21.405], [0.193, 8.746, 19.189], [7.309, 8.435, 15.52], [5.498, 9.13, 18.875], [0.736, 4.258, 15.639], [3.364, 8.585, 21.854], [4.436, 4.963, 16.151], [7.694, 4.505, 20.05], [1.239, 6.128, 15.958], [10.005, 8.668, 23.668], [5.997, 3.763, 20.759], [1.952, 1.59, 23.33], [3.132, 1.548, 21.667], [6.481, 10.092, 16.701], [5.051, 5.662, 20.807], [9.104, 10.302, 18.844], [4.181, 3.367, 21.82], [8.738, 1.406, 21.819], [1.612, 10.194, 19.339], [2.492, 6.747, 17.557], [6.862, 4.741, 22.564], [6.032, 10.413, 20.704], [2.02, 1.738, 19.872], [9.818, 7.018, 21.783], [7.264, 7.731, 23.595], [5.989, 6.605, 22.643], [3.006, 10.253, 17.905], [9.932, 10.16, 21.529], [1.556, 3.54, 21.53], [2.033, 8.636, 23.484], [6.827, 1.923, 21.106], [4.763, 8.71, 16.195], [0.678, 6.911, 23.244], [1.775, 6.8, 21.545], [9.431, 1.631, 19.949], [6.506, 7.444, 19.552], [2.527, 5.222, 19.67], [1.944, 5.016, 23.553], [4.027, 1.694, 18.116], [9.814, 1.756, 15.615], [7.89, 7.276, 18.185], [8.906, 7.57, 16.403], [5.097, 6.611, 18.224], [8.771, 5.228, 21.785], [7.826, 9.123, 20.109], [0.36, 3.078, 19.87], [10.443, 3.466, 18.032], [1.031, 6.722, 19.418], [3.075, 5.161, 21.844], [0.564, 3.373, 23.224], [8.17, 5.79, 15.998], [8.434, 8.528, 22.19], [9.947, 1.408, 23.512], [3.884, 8.326, 17.921], [10.304, 5.138, 20.102], [7.283, 0.434, 18.383], [7.431, 10.321, 22.188], [3.862, 4.938, 18.148], [9.968, 5.199, 23.565], [9.369, 10.117, 14.1], [5.448, 8.376, 21.406], [7.499, 6.848, 21.217], [5.069, 3.496, 18.838], [3.993, 6.752, 22.905], [4.359, 0.009, 22.092], [0.419, 0.746, 18.071], [2.82, 8.352, 19.798], [0.905, 2.457, 16.577], [4.536, 1.109, 19.929], [5.007, 0.944, 16.621], [0.739, 10.258, 23.118], [7.436, 0.77, 15.467], [2.753, 3.149, 17.516], [9.505, 1.637, 12.318], [8.967, 4.105, 14.638], [8.844, 5.501, 11.366], [0.306, 8.721, 13.204], [7.491, 9.271, 12.897], [8.748, 4.984, 18.134], [10.47, 6.456, 17.65], [0.062, 7.484, 15.162], [3.718, 10.144, 14.728], [6.065, 6.579, 15.629], [9.098, 9.803, 16.803], [0.029, 6.834, 12.051], [5.174, 5.251, 13.664]]}, "structure_after_r2SCAN": {"cell_angstrom": [10.5, 10.5, 29.0], "elements": "O O Si Si Si O O O Si O O Si O O Si O Si O Si Si O O O O O Si O Si O O O O Si O Si Si O O Si O O O O Si O O O O O O Si O O Si O O O O O O Si O Si O Si Si O O O Si Si O O O O O O O Hf O O Hf O Hf O Hf Hf O Hf O Hf Hf O O Hf O O O Hf O O O O O O Hf O O Hf O O Hf O O Hf O Hf O Hf O Hf Hf Hf O Hf O Hf O O O Hf O O O O O O O O O Hf O O Hf O O Na Na Ca Ca Ca Ca O O Ca Ca O O O", "tags": "111000111001100110111010000111100000001000100111101011110011111010111000221111211121221112211211222122211221112111112111122122111212121122111112111111111111111", "positions_angstrom": [[5.585, 4.361, 10.951], [10.33, 1.197, 9.617], [1.31, 6.434, 11.206], [5.177, 0.056, 7.07], [10.236, 8.836, 7.456], [8.065, 0.122, 8.769], [2.226, 1.494, 15.026], [1.81, 10.375, 10.631], [6.106, 4.223, 12.517], [1.141, 4.42, 7.85], [4.697, 5.555, 5.89], [1.103, 3.522, 11.465], [5.798, 2.703, 13.006], [2.021, 5.082, 5.485], [1.091, 3.98, 6.283], [2.332, 7.694, 11.151], [5.236, 1.267, 12.572], [6.965, 6.523, 7.033], [9.349, 10.381, 9.774], [4.937, 5.166, 9.69], [0.99, 6.187, 9.611], [5.476, 10.496, 8.633], [7.974, 6.818, 9.443], [4.266, 1.364, 6.671], [8.49, 2.088, 7.04], [3.159, 6.142, 6.015], [2.283, 10.496, 5.7], [5.48, 10.142, 10.172], [3.334, 4.939, 9.57], [1.89, 2.599, 10.343], [5.38, 6.723, 9.927], [9.384, 10.019, 6.66], [2.674, 8.983, 6.213], [4.204, 9.258, 6.791], [2.622, 1.268, 6.683], [8.585, 3.684, 6.697], [8.774, 4.814, 7.877], [2.877, 6.382, 7.603], [1.454, 1.169, 9.699], [6.706, 0.15, 6.464], [2.934, 7.616, 5.332], [1.292, 8.655, 7.045], [2.457, 9.424, 12.988], [8.154, 0.487, 7.191], [1.854, 2.555, 6.105], [6.638, 9.033, 10.38], [1.227, 2.575, 12.822], [5.631, 10.483, 13.437], [7.644, 4.434, 12.769], [9.471, 7.399, 7.263], [2.57, 2.276, 13.655], [7.084, 4.106, 6.106], [7.256, 7.15, 11.933], [9.076, 0.466, 15.312], [5.724, 0.996, 11.031], [2.851, 6.262, 14.426], [10.009, 3.853, 5.85], [5.543, 4.683, 8.253], [4.185, 9.429, 10.788], [9.056, 10.088, 11.305], [6.757, 7.42, 10.451], [1.847, 4.967, 11.74], [2.725, 9.26, 11.418], [2.164, 1.002, 8.243], [3.901, 5.044, 14.422], [2.068, 5.464, 8.666], [10.058, 3.675, 11.23], [3.605, 1.396, 12.763], [3.292, 3.646, 14.012], [8.352, 6.4, 7.896], [6.032, 5.204, 6.78], [10.206, 9.215, 9.037], [9.612, 3.416, 21.791], [2.106, 10.276, 21.172], [0.349, 8.818, 18.964], [7.407, 8.522, 15.32], [5.663, 9.19, 18.606], [0.799, 4.344, 15.437], [3.548, 8.677, 21.621], [4.532, 5.044, 15.927], [7.867, 4.575, 19.814], [1.306, 6.212, 15.74], [10.19, 8.76, 23.436], [6.176, 3.843, 20.527], [2.136, 1.681, 23.097], [3.317, 1.64, 21.434], [6.532, 10.161, 16.543], [5.249, 5.769, 20.566], [9.24, 10.391, 18.636], [4.365, 3.458, 21.587], [8.923, 1.497, 21.586], [1.758, 10.272, 19.111], [2.596, 6.82, 17.335], [7.047, 4.832, 22.332], [6.226, 10.504, 20.461], [2.204, 1.832, 19.611], [10.002, 7.11, 21.55], [7.449, 7.823, 23.362], [6.174, 6.696, 22.41], [3.134, 10.298, 17.673], [10.117, 10.251, 21.296], [1.741, 3.632, 21.298], [2.217, 8.728, 23.251], [7.006, 2.013, 20.877], [4.874, 8.768, 15.993], [0.863, 7.003, 23.011], [1.96, 6.892, 21.312], [9.609, 1.717, 19.726], [6.632, 7.494, 19.338], [2.671, 5.306, 19.451], [2.129, 5.107, 23.32], [4.103, 1.786, 17.93], [9.86, 1.871, 15.465], [8.026, 7.317, 17.99], [9.0, 7.639, 16.204], [5.224, 6.666, 18.006], [8.956, 5.32, 21.552], [7.987, 9.196, 19.878], [0.519, 3.185, 19.668], [10.56, 3.562, 17.849], [1.165, 6.806, 19.199], [3.26, 5.253, 21.612], [0.748, 3.465, 22.992], [8.266, 5.875, 15.753], [8.619, 8.619, 21.957], [10.132, 1.5, 23.279], [4.012, 8.36, 17.714], [10.464, 5.229, 19.896], [7.413, 0.53, 18.205], [7.616, 10.413, 21.955], [3.975, 5.003, 17.916], [10.153, 5.29, 23.332], [9.446, 10.233, 13.95], [5.633, 8.468, 21.174], [7.683, 6.939, 20.986], [5.18, 3.579, 18.63], [4.178, 6.843, 22.672], [4.544, 0.1, 21.859], [0.564, 0.825, 17.837], [2.986, 8.443, 19.581], [0.985, 2.552, 16.391], [4.709, 1.188, 19.703], [5.091, 1.032, 16.448], [0.924, 10.35, 22.885], [7.512, 0.834, 15.316], [2.853, 3.252, 17.293], [9.482, 1.66, 12.264], [9.058, 4.115, 14.477], [8.841, 5.492, 11.279], [0.277, 8.812, 12.972], [7.501, 9.311, 12.904], [8.856, 5.042, 17.885], [10.576, 6.525, 17.437], [0.139, 7.575, 14.958], [3.706, 10.196, 14.675], [6.171, 6.644, 15.32], [9.225, 9.875, 16.618], [-0.016, 6.833, 11.984], [5.213, 5.289, 13.457]]}, "run_times": ["melt and quench of 2 cells with the learned potential PET-MAD, 64 runs (159 atoms): 2,047 to 5,089 s each on 4 vCPUs (AMD EPYC, Intel Xeon).", "r²SCAN relaxation, 128 runs (159 atoms): 94 to 1,174 s each on 16 vCPUs (AMD EPYC, Intel Xeon).", "HSE06 single point, 4 runs (159 atoms): 416 to 817 s each on 16 vCPUs (AMD EPYC, Intel Xeon)."]}